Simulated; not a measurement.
{"what": "The least recoil energy that knocks SiCl off a surface, as in sputtering and in the ion step of plasma atomic layer etching", "surface": "Si(111), with one H on each top Si atom, then modified (H replaced by Cl: 9 in the cell, or 7.8 per nm²)", "kick": "It's given to the group SiCl, led by its Si, along the outward normal. All its atoms get the same velocity, whereas a real collision usually hits one. Of a recoil of the Si alone, only 44% would be the motion of the group as a whole, so its threshold could be quite different.", "series": "Other records change the material, its ending, the modifier, its coverage, the kicked atoms or the angle.", "method": "Born–Oppenheimer molecular dynamics in plane-wave PAW DFT, with r²SCAN in VASP, a cutoff of 400 eV and no dipole correction. It has a shifted 2×2 mesh, Gaussian smearing of 0.08 eV, whose free energy it follows, and the PAW files Cl, H and Si.", "search": "The kicked atoms are given one common velocity, and the rest start still, at 0 K. Velocity Verlet moves them on VASP's forces, with no thermostat and a time step that keeps each move under about 0.1 Å. As bonds stretch, the electrons are solved again from spin-polarised starts, and a lower state is taken. A trial near the threshold then goes back to about where that state became the lower. The energy that it still gains is added to the outward motion of the kicked atoms and their ligands. A trial ends once the leading atom has turned back, or has come clear, with whatever it carries, by 2.5 Å more than the covalent radii's sum and at least 4 Å, or by 0.8 Å less once it's over the whole slab and pulled by under 0.2 eV/Å. One that does neither in 1.6 ps or 700 steps, or that nears the slab's next image, counts as not leaving. One that is clear counts as leaving if it has energy to spare. That is its kinetic energy along the normal, less the binding that remains and the numerical drift of the total energy, of which a hot molecule, or one with atoms that weren't kicked, is charged only its rise's share. The binding comes from the slab and the fragment calculated apart, each neutral and as it stands. Kicks are tried until one that takes it off and one that doesn't lie within 6%. That assumes that a stronger kick never does less, which can fail where the atom runs into others or can take them with it. Where that seemed likely, a weaker kick was tried too.", "limits": "This is one site and one direction, and counts only the first flight. What leaves is taken to be neutral, and the electrons stay in their lowest state that was found. Their total spin is free to change, which a real flight may be too quick for, and would then cost more. There are no vibrations, which would spread the threshold, and no spin–orbit coupling, which would lower it for a heavy open-shell atom. It isn't the ion energy at which sputtering begins, since an ion passes on only part of its energy, and that has to be turned outwards.", "check_against_measurements": "Three thresholds in r²SCAN were checked against electron-beam damage. A threshold's largest part is the energy to free an atom, which was checked by 24 elements' cohesive energies, without zero-point or spin–orbit terms. In r²SCAN those are a mean of 0.36 eV (6%) off, and the differences between elements 0.51 eV (25%), of which 94% have the right sign. The three thresholds meet the marks that were set beforehand, but those differences miss theirs, of 20%, so a comparison between elemental solids is rough. Si's own cohesive energy is 4.67 eV, 0.2% over its sublimation enthalpy at 298 K (CODATA, 1989). Its bonds to other elements weren't checked.", "slab": "Cl₉H₉Si₅₄, over 115 Å². The slab was cut from the bulk crystal, with 3 bilayers and an H-capped back. The lowest bilayer and its H are held. The modified layer is the lowest, in r²SCAN+rVV10 in our DFT code, of those that learned potentials proposed after 16,716 trial structures. A plasma leaves a layer that is less ordered, and often thicker. Its lattice is r²SCAN+rVV10's, from our DFT code. Its free atoms were relaxed in r²SCAN in VASP, to a largest force of 0.01 eV/Å.", "threshold_in_r²SCAN": {"eV": 8.32, "between_eV": [7.995, 8.435], "found": "where the spare energy vanishes, by interpolation", "the_Si_leaves_just_above_it_as": "SiCl", "ratio_to_the_frozen_removal_energy": 1.35}, "the_kicked_atoms": {"about": "In r²SCAN, before the kick. Bonds are judged by distance, up to 1.25 times the covalent radii's sum, but none is counted between a compound's cations, and only one for an H on a non-metal. Bader's charges scatter by about 0.1 e between like atoms, and divide a bond between the host's own atoms unreliably.", "kicked_mass_Da": 63.5, "depth_of_the_Si_under_the_highest_atom_Å": 2.06, "bonds_to_the_rest_Å": {"Si–Si": [2.35, 2.35, 2.35]}, "bonds_within_the_group_Å": {"Si–Cl": [2.06]}, "Bader_charges_e": {"the_kicked_Si": 0.7, "the_whole_group": -0.03, "mean_of_the_atoms_that_hold_it": {"Si": 0.05}}, "the_slab's_gap_on_these_k_points_eV": 1.36}, "frozen_removal_energy": {"about": "The energy to take the kicked atoms far away with every atom frozen, theirs and the slab's, as single points on the r²SCAN structure. The slab and the free atoms are each neutral, and each the lowest that a few starting spins led to. The other methods start from r²SCAN's electronic states, and only rVV10 has long-range dispersion. Nothing relaxes, so it's more than a desorption energy.", "eV": {"r²SCAN": 6.14, "r²SCAN+rVV10": 6.44, "PBEsol": 5.94, "RPBE": 5.08, "HSE06": 6.22}, "the_methods": "agree that it costs energy", "spread_eV": 1.36, "spread_%_of_r²SCAN's": 22.2, "moments_in_r²SCAN_μB": {"free SiCl": 1, "the slab that is left": 0.0}, "note": "A level of the slab's is partly filled, by the smearing or at only some k-points, so its moment isn't an isolated vacancy's."}, "trials_in_r²SCAN": [{"kick_eV": 7.995, "outcome": "SiCl comes clear, but would fall back", "after_fs": 242, "steps_calculated": 75, "highest_rise_of_the_group's_centre_Å": 3.66, "kinetic_energy_along_the_normal_eV": 0.04, "binding_that_remains_eV": 0.32, "spare_eV": -0.34, "gained_by_changes_of_spin_state_eV": 0.01, "drift_of_the_total_energy_%_of_the_kick": 1.7}, {"kick_eV": 8.435, "outcome": "SiCl leaves", "after_fs": 181, "steps_calculated": 61, "highest_rise_of_the_group's_centre_Å": 4.02, "kinetic_energy_along_the_normal_eV": 0.45, "binding_that_remains_eV": 0.25, "spare_eV": 0.13, "gained_by_changes_of_spin_state_eV": 0.01, "drift_of_the_total_energy_%_of_the_kick": 1.1}, {"kick_eV": 8.899, "outcome": "SiCl leaves", "after_fs": 151, "steps_calculated": 56, "highest_rise_of_the_group's_centre_Å": 4.02, "kinetic_energy_along_the_normal_eV": 0.92, "binding_that_remains_eV": 0.26, "spare_eV": 0.61, "gained_by_changes_of_spin_state_eV": 0.04, "drift_of_the_total_energy_%_of_the_kick": 0.7}], "the_slowest_flight_that_left": {"about": "In r²SCAN, after the kick of 8.435 eV. The rise, the kinetic energy and the pull are along the normal, for the centre of mass of the kicked atoms with any ligands that hung on them, less any that have broken away. Their moment is that within the PAW spheres, which hold only part of it.", "columns": ["fs", "rise_Å", "kinetic_energy_eV", "the_cell's_potential_energy_eV", "pull_back_eV_per_Å", "moment_μB"], "rows": [[10.16, 0.51, 7.57, 0.83, 3.18, 0.0], [21.43, 1.01, 5.56, 2.54, 4.51, 0.0], [36.61, 1.55, 3.16, 4.56, 3.81, 0.0], [53.55, 2.02, 1.92, 5.82, 1.89, 0.15], [78.44, 2.55, 1.17, 6.31, 1.1, 0.1], [106.33, 3.02, 0.81, 7.1, 0.57, 0.12], [140.08, 3.51, 0.58, 6.81, 0.35, 0.24], [181.07, 4.02, 0.45, 6.52, 0.17, 0.26]], "hardest_pull_eV_per_Å": 4.54, "at_a_rise_of_Å": 1.09, "as_SiCl_comes_clear": {"angle_from_the_normal_deg": 3, "kinetic_energy_of_its_sideways_motion_eV": 0.0, "kinetic_energy_of_its_rotation_and_vibration_eV": 0.59, "kinetic_energy_of_the_slab_eV": 0.97, "largest_move_of_an_atom_of_the_slab_Å": 0.15}}, "tests_of_the_method": {"The frozen removal energy in r²SCAN on a Γ-centred 3×3 mesh": {"eV": 6.14, "difference_eV": 0.0, "difference_%": 0.0}}, "structure": {"about": "In Å, with atoms counted from 0.", "cell": [[11.531, 0.0, 0.0], [-5.766, 9.986, 0.0], [0.0, 0.0, 24.6]], "symbols": ["Si", "Si", "Si", "Si", "Si", "Si", "Si", "Si", "Si", "Si", "Si", "Si", "Si", "Si", "Si", "Si", "Si", "Si", "H", "H", "H", "H", "H", "H", "H", "H", "H", "Si", "Si", "Si", "Si", "Si", "Si", "Si", "Si", "Si", "Si", "Si", "Si", "Si", "Si", "Si", "Si", "Si", "Si", "Si", "Si", "Si", "Si", "Si", "Si", "Si", "Si", "Si", "Si", "Si", "Si", "Si", "Si", "Si", "Si", "Si", "Si", "Cl", "Cl", "Cl", "Cl", "Cl", "Cl", "Cl", "Cl", "Cl"], "positions": [[1.922, 7.767, 3.496], [5.766, 1.11, 3.496], [3.844, 4.438, 3.496], [5.766, 7.767, 3.496], [9.609, 1.11, 3.496], [7.687, 4.438, 3.496], [-1.922, 7.767, 3.496], [1.922, 1.11, 3.496], [0.0, 4.438, 3.496], [0.0, 6.658, 4.28], [3.844, 0.0, 4.28], [1.922, 3.329, 4.28], [3.844, 6.658, 4.28], [7.687, 0.0, 4.28], [5.766, 3.329, 4.28], [-3.844, 6.658, 4.28], [0.0, 0.0, 4.28], [-1.922, 3.329, 4.28], [1.922, 7.767, 2.0], [5.766, 1.11, 2.0], [3.844, 4.438, 2.0], [5.766, 7.767, 2.0], [9.609, 1.11, 2.0], [7.687, 4.438, 2.0], [-1.922, 7.767, 2.0], [1.922, 1.11, 2.0], [0.0, 4.438, 2.0], [3.843, 6.658, 6.629], [7.687, 0.001, 6.629], [5.765, 3.329, 6.629], [-3.844, 6.658, 6.629], [-5.766, 9.987, 6.629], [-1.922, 3.329, 6.629], [-0.001, 6.658, 6.629], [3.843, 0.0, 6.629], [1.922, 3.329, 6.629], [1.922, 5.548, 7.415], [0.0, 8.877, 7.415], [3.844, 2.219, 7.415], [5.765, 5.548, 7.415], [3.844, 8.877, 7.415], [7.687, 2.219, 7.415], [-1.922, 5.548, 7.415], [-3.844, 8.877, 7.415], [0.0, 2.219, 7.415], [5.765, 5.548, 9.77], [3.843, 8.876, 9.77], [7.687, 2.219, 9.77], [-1.922, 5.548, 9.77], [-3.844, 8.876, 9.77], [-0.001, 2.219, 9.77], [1.921, 5.548, 9.77], [-0.001, 8.876, 9.77], [3.843, 2.219, 9.77], [3.843, 4.438, 10.541], [1.922, 7.767, 10.54], [5.765, 1.109, 10.541], [7.687, 4.438, 10.541], [5.765, 7.766, 10.541], [9.609, 1.109, 10.541], [0.0, 4.438, 10.54], [-1.922, 7.767, 10.54], [1.922, 1.109, 10.541], [-1.922, 7.768, 12.6], [1.922, 7.768, 12.6], [5.765, 7.768, 12.601], [1.922, 1.111, 12.6], [5.765, 1.111, 12.6], [0.0, 4.439, 12.6], [3.843, 4.44, 12.6], [7.687, 4.44, 12.6], [9.609, 1.111, 12.6]], "held_atoms": [0, 1, 2, 3, 4, 5, 6, 7, 8, 9, 10, 11, 12, 13, 14, 15, 16, 17, 18, 19, 20, 21, 22, 23, 24, 25, 26], "kicked_atoms": [54, 69], "direction_of_the_kick": [0, 0, 1], "moves_of_over_0.2_Å_by_the_end_of_the_trial_at_8.435_eV": {"Si 54": [-0.19, 0.11, 4.05], "Cl 69": [0.0, 0.0, 3.99]}}, "run_times": ["r²SCAN relaxation in VASP (72 atoms): 198 s on 32 vCPUs (AMD EPYC).", "single point in VASP (r²SCAN), 7 runs (70 to 72 atoms): 75 to 499 s each on 32 vCPUs (AMD EPYC, Intel Xeon).", "single points of a free atom or molecule in VASP, in several spin states (r²SCAN), 4 runs (2 atoms): 36 to 63 s each on 16 vCPUs (AMD EPYC, Intel Xeon).", "a leg of a r²SCAN trajectory in VASP, 5 runs (72 atoms): 835 to 4,952 s each on 32 vCPUs (AMD EPYC).", "single points in VASP (r²SCAN, r²SCAN+rVV10, PBEsol, RPBE), 2 runs (70 to 72 atoms): 109 to 132 s each on 32 vCPUs (AMD EPYC, Intel Xeon).", "single points of a free atom or molecule in VASP, in several spin states (r²SCAN, r²SCAN+rVV10, PBEsol, RPBE) (2 atoms): 75 s on 16 vCPUs (AMD EPYC).", "r²SCAN single point in VASP, with Bader's charges by critic2 (72 atoms): 104 s on 32 vCPUs (Intel Xeon).", "single points in VASP (r²SCAN, HSE06), 2 runs (70 to 72 atoms): 721 to 797 s each on 32 vCPUs (AMD EPYC, Intel Xeon).", "single points of a free atom or molecule in VASP, in several spin states (r²SCAN, HSE06) (2 atoms): 79 s on 16 vCPUs (Intel Xeon)."]}